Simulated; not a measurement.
{"formula": "BiPO4", "space_group": "P2_1/m", "property": "refractive index and optical absorption", "method": {"name": "r²SCAN with spin–orbit coupling, by independent particles, with the shift that would give HSE06's gap without the coupling, and without excitons, local fields or phonons", "program": "dft", "known_error": "In our tests it missed 15 measured gaps of compounds of Tl, Pb or Bi by 0.4 eV on average, mostly too low, and eight refractive indices were 4% too high."}, "notes": ["Each transition is smeared by 0.1 eV, which limits how well an onset is placed.", "The remaining notes are on the crystal's structure and ground state.", "With spin–orbit coupling a gap in r²SCAN is usually too narrow, so it needn't be nearer the real one than the gap without."], "structure": {"cell": {"a": 4.729, "b": 7.105, "c": 4.883, "beta": 96.71}, "sites": [["Bi", "2e", 0.1627, 0.25, 0.1398], ["P", "2e", 0.6934, 0.25, 0.6258], ["O", "2e", 0.3676, 0.25, 0.6049], ["O", "2e", 0.764, 0.25, 0.3239], ["O", "4f", 0.174, 0.5801, 0.2095]], "relaxed_in": "r²SCAN", "starting_structure": "a measured one from the Crystallography Open Database"}, "values": {"refractive_index_at_long_wavelengths": 1.96, "electronic_permittivity": 3.85, "refractive_index_at_589_nm": 2.01, "refractive_index_at_589_nm_by_polarisation": {"at 33° from a": 1.97, "along b": 1.99, "at 39° from c": 2.07}, "birefringence_at_long_wavelengths": 0.092, "birefringence_at_589_nm": 0.098, "abbe_number": 28, "onset_of_direct_absorption_at_1_per_μm_eV": 4.75, "onset_above_band_gap_eV": 0.11, "onset_of_direct_absorption_at_10_per_μm_eV": 4.9, "direct_absorption_at_589_nm_per_μm": 0, "efficiency_of_an_ideal_solar_cell_0.5_μm_thick_by_direct_absorption_percent": 0.0}, "measured": ["The measured optical gap is 4.2 eV, from a Tauc plot for an indirect gap, at an unstated temperature, by diffuse reflectance, on a powder, taken here to be of the form with space group P2_1/m (Pan et al., Catalysis Science & Technology, 2011).", "A measured optical gap includes the effect of vibrations, which usually narrow it, by as much as 1 eV in the widest gaps. The exciton's binding lowers it too, and only some calculations include that. It can lie above a calculated one where the gap is indirect or forbidden, or where it is read from a Tauc plot, which depends on the kind of transition that is assumed."], "ground_state": {"method": "r²SCAN", "program": "dft", "energy_above_hull_meV_per_atom": 0, "magnetic_order": "none"}, "notes_on_the_results": {"notes": ["Every transition is moved up by 0.78 eV, which without the coupling would make the least direct gap 5.58 eV, as in HSE06. The coupling narrows r²SCAN's least direct gap by 0.82 eV, to 3.97 eV, which the shift makes 4.75 eV. It narrows r²SCAN's band gap by 0.65 eV, and the same change turns the 5.29 eV in HSE06 into 4.64 eV.", "The polarisations' onsets lie close together: their spread, from where one reaches 1 per μm to where all do, is 0.04 eV.", "Up to 12 eV, the mean ε₂, smoothed, has peaks of 3.9 at 5.5 eV, 4.8 at 7.2 eV and 4.0 at 9.0 eV.", "Without the coupling, by the same functional and shift, absorption would reach 1 per μm at 5.59 eV, which is 0.30 eV above its band gap of 5.29 eV; the spread between polarisations would be 0.12 eV; the index at 589 nm would be 1.96; the Abbe number would be 36.0; a film's efficiency would be 0.0%.", "The remaining notes are on the crystal's structure and ground state.", "Without spin–orbit coupling, a wide gap in r²SCAN of an oxide of Bi is typically within about 10% of the measured edge of absorption."]}, "run_times": {"this_property": ["r²SCAN single point (12 atoms, 60 k-points): 4 s on 4 vCPUs (AMD EPYC).", "HSE06 single point with band energies (12 atoms, 45 k-points, bands at 8 k-points): 3.1 min on 16 vCPUs (Intel Xeon).", "r²SCAN+SOC single point with band energies (12 atoms, 60 k-points, with a search for the band edges): 96 s on 16 vCPUs (AMD EPYC).", "r²SCAN+SOC single point with independent-particle optics (12 atoms, 108 k-points, 864-point k-mesh for the optics, 72 empty bands): 5.4 min on 16 vCPUs (AMD EPYC).", "r²SCAN single point with independent-particle optics (12 atoms, 108 k-points, 864-point k-mesh for the optics, 36 empty bands): 36 s on 16 vCPUs (AMD EPYC).", "r²SCAN single point with independent-particle optics (12 atoms, 100 k-points, 36 empty bands): 4.3 min on 4 vCPUs (AMD EPYC).", "Together these used 3.2 vCPU-hours."]}}